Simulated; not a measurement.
{"formula": "La3Bi2Sb", "space_group": "Immm", "property": "Bader charges", "method": {"name": "r²SCAN+rVV10, with Bader's analysis of the density", "program": "our DFT code", "known_error": "In our tests on over 100 crystals, our DFT code's and VASP's mean charges of an element differed by 0.01 e in the median, and by about 0.3 e at most, in perchlorates, where our DFT code's match a calculation with all the electrons."}, "notes": ["A Bader charge is not an oxidation state: in a salt it's usually smaller, and in an alloy it also counts how the atoms share the space.", "Our own script averages the atoms' charges, and gives any maximum of the density on a bond between two like atoms of a non-metal or metalloid to those atoms.", "Electrons between the atoms, as in an electride, count as an atom's unless the density has a maximum there.", "The values leave out spin–orbit coupling."], "structure": {"cell": {"a": 4.662, "b": 6.595, "c": 13.988}, "sites": [["La", "2a", 0, 0, 0], ["La", "4i", 0, 0, 0.336], ["Bi", "4j", 0.5, 0, 0.1674], ["Sb", "2d", 0.5, 0, 0.5]], "relaxed_in": "r²SCAN+rVV10", "starting_structure": "a calculated one from the Alexandria database"}, "values": {"mean_charges_e": {"La": 1.57, "Bi": -1.54, "Sb": -1.63}, "mean_basin_volumes_Å3": {"La": 25.0, "Bi": 47.1, "Sb": 46.0}}, "ground_state": {"method": "r²SCAN+rVV10", "program": "our DFT code", "energy_above_hull_meV_per_atom": 1, "magnetic_order": "none"}, "notes_on_the_results": {"notes": ["The remaining notes are on the crystal's structure and ground state.", "Spin–orbit coupling takes the ground state's density of states at the Fermi level from 0.08 to 0.14 per eV per atom."]}, "run_times": {"this_property": ["Our DFT code, r²SCAN+rVV10 single point with Bader charges (6 atoms, 432 k-points): 34 s on 4 vCPUs (AMD EPYC)."]}}